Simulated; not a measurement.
{"series": "Atoms on a site of O, beside a vacancy on a site of O in the same plane of atoms, in monolayer SnO", "what_changes": "what is put in", "about": "These values are gathered from the members' own records, and the series may have further members that aren't given here. A pair of members is compared in the methods that have both. The methods disagree on it if two put it in opposite orders, each by more than any stated margin, and it's otherwise too close to tell if one is within that margin. Signs are counted likewise. A percentage is null where the mean size is within the margin. Agreement between methods doesn't show that they're right.", "quantities": [{"quantity": "the neutral defect's formation energy, with every element from its own phase, in eV", "methods_and_checks": ["Plane-wave DFT, of single defects or pairs in free-standing monolayers, in cells of 72 to 252 sites at Γ, with no spin–orbit coupling. Each charge's lowest shape and spin was searched for, and charged cells are corrected to a lone defect. HSE06, r²SCAN+rVV10 and rev-vdW-DF2 are relaxed on their own lattices. The screened hybrid, whose exact exchange follows the sheet's screening, is a single point on HSE06's structure. X_Y is X on a site of Y, v a vacancy, ad an adatom and i an interstitial. The levels missed their lab check, by about 15% of the gap against 12 that were measured on substrates, and ordered those no better than chance. HSE06's type of doping was right in 24 of 26 cases. No formation energy was checked against a measurement."], "members": [{"member": "v_O–v_O", "HSE06": 7.6, "r²SCAN+rVV10": 8.34, "rev-vdW-DF2": 7.79}, {"member": "Cl_O–v_O", "note": "At the charge 0, r²SCAN+rVV10 has another shape or spin than HSE06, and rev-vdW-DF2 starts from that. At the charge 0 the same atoms were 0.4 eV lower as another defect, in HSE06, which isn't counted.", "HSE06": 6.42, "r²SCAN+rVV10": 6.92, "rev-vdW-DF2": 6.48}], "agreement": {"margin": 0.1, "all methods": {"on_each_member's_sign": {"agree": 2, "disagree": 0}, "on_each_pair's_order": {"agree": 1, "disagree": 0}}, "r²SCAN+rVV10 against HSE06": {"on_each_member's_sign": {"agree": 2, "disagree": 0}, "on_each_pair's_order": {"agree": 1, "disagree": 0}, "mean_difference": 0.62, "mean_absolute_difference_as_percent_of_the_mean_size": 8.8, "mean_absolute_difference_in_changes_between_members_as_percent_of_their_mean_size": 20.3}, "rev-vdW-DF2 against HSE06": {"on_each_member's_sign": {"agree": 2, "disagree": 0}, "on_each_pair's_order": {"agree": 1, "disagree": 0}, "mean_difference": 0.125, "mean_absolute_difference_as_percent_of_the_mean_size": 1.8, "mean_absolute_difference_in_changes_between_members_as_percent_of_their_mean_size": 11.0}}}, {"quantity": "the (+1/0) level, in eV above the middle of each method's own gap", "methods_and_checks": ["Plane-wave DFT, of single defects or pairs in free-standing monolayers, in cells of 72 to 252 sites at Γ, with no spin–orbit coupling. Each charge's lowest shape and spin was searched for, and charged cells are corrected to a lone defect. HSE06, r²SCAN+rVV10 and rev-vdW-DF2 are relaxed on their own lattices. The screened hybrid, whose exact exchange follows the sheet's screening, is a single point on HSE06's structure. X_Y is X on a site of Y, v a vacancy, ad an adatom and i an interstitial. The levels missed their lab check, by about 15% of the gap against 12 that were measured on substrates, and ordered those no better than chance. HSE06's type of doping was right in 24 of 26 cases. No formation energy was checked against a measurement."], "members": [{"member": "v_O–v_O", "note": "HSE06's gap is 3.99 eV.", "HSE06": -0.48, "screened hybrid": -0.47, "r²SCAN+rVV10": -0.52, "rev-vdW-DF2": -0.46}, {"member": "Cl_O–v_O", "note": "HSE06's gap is 3.99 eV. At the charge 0, r²SCAN+rVV10 has another shape or spin than HSE06, and rev-vdW-DF2 starts from that. At the charge +1 the same atoms were 0.4 eV lower as another defect, in r²SCAN+rVV10, which isn't counted. At the charge 0 the same atoms were 0.4 eV lower as another defect, in HSE06, which isn't counted.", "HSE06": 0.18, "screened hybrid": 0.01, "r²SCAN+rVV10": 0.1, "rev-vdW-DF2": 0.18}], "agreement": {"margin": 0.1, "all methods": {"on_each_member's_sign": {"agree": 1, "disagree": 0, "too_close_to_tell": 1}, "on_each_pair's_order": {"agree": 1, "disagree": 0}}, "screened hybrid against HSE06": {"on_each_member's_sign": {"agree": 1, "disagree": 0, "too_close_to_tell": 1}, "on_each_pair's_order": {"agree": 1, "disagree": 0}, "mean_difference": -0.08, "mean_absolute_difference_as_percent_of_the_mean_size": 27.3, "mean_absolute_difference_in_changes_between_members_as_percent_of_their_mean_size": 27.3}, "r²SCAN+rVV10 against HSE06": {"on_each_member's_sign": {"agree": 1, "disagree": 0, "too_close_to_tell": 1}, "on_each_pair's_order": {"agree": 1, "disagree": 0}, "mean_difference": -0.06, "mean_absolute_difference_as_percent_of_the_mean_size": 18.2, "mean_absolute_difference_in_changes_between_members_as_percent_of_their_mean_size": 6.1}, "rev-vdW-DF2 against HSE06": {"on_each_member's_sign": {"agree": 2, "disagree": 0}, "on_each_pair's_order": {"agree": 1, "disagree": 0}, "mean_difference": 0.01, "mean_absolute_difference_as_percent_of_the_mean_size": 3.0, "mean_absolute_difference_in_changes_between_members_as_percent_of_their_mean_size": 3.0}}}, {"quantity": "the (0/-1) level, in eV above the middle of each method's own gap", "methods_and_checks": ["Plane-wave DFT, of single defects or pairs in free-standing monolayers, in cells of 72 to 252 sites at Γ, with no spin–orbit coupling. Each charge's lowest shape and spin was searched for, and charged cells are corrected to a lone defect. HSE06, r²SCAN+rVV10 and rev-vdW-DF2 are relaxed on their own lattices. The screened hybrid, whose exact exchange follows the sheet's screening, is a single point on HSE06's structure. X_Y is X on a site of Y, v a vacancy, ad an adatom and i an interstitial. The levels missed their lab check, by about 15% of the gap against 12 that were measured on substrates, and ordered those no better than chance. HSE06's type of doping was right in 24 of 26 cases. No formation energy was checked against a measurement."], "members": [{"member": "v_O–v_O", "note": "HSE06's gap is 3.99 eV. At the charge -1, r²SCAN+rVV10 has another shape or spin than HSE06, and rev-vdW-DF2 starts from that.", "HSE06": 0.79, "screened hybrid": 0.77, "r²SCAN+rVV10": 0.84, "rev-vdW-DF2": 0.95}, {"member": "Cl_O–v_O", "note": "HSE06's gap is 3.99 eV. At the charge 0, r²SCAN+rVV10 has another shape or spin than HSE06, and rev-vdW-DF2 starts from that. At the charge 0 the same atoms were 0.4 eV lower as another defect, in HSE06, which isn't counted. At the charge -1 the same atoms were 1.0 eV lower as another defect, in r²SCAN+rVV10's rough search, which isn't counted.", "HSE06": 0.43, "screened hybrid": 0.54, "r²SCAN+rVV10": 0.51, "rev-vdW-DF2": 0.53}], "agreement": {"margin": 0.1, "all methods": {"on_each_member's_sign": {"agree": 2, "disagree": 0}, "on_each_pair's_order": {"agree": 1, "disagree": 0}}, "screened hybrid against HSE06": {"on_each_member's_sign": {"agree": 2, "disagree": 0}, "on_each_pair's_order": {"agree": 1, "disagree": 0}, "mean_difference": 0.045, "mean_absolute_difference_as_percent_of_the_mean_size": 10.7, "mean_absolute_difference_in_changes_between_members_as_percent_of_their_mean_size": 36.1}, "r²SCAN+rVV10 against HSE06": {"on_each_member's_sign": {"agree": 2, "disagree": 0}, "on_each_pair's_order": {"agree": 1, "disagree": 0}, "mean_difference": 0.065, "mean_absolute_difference_as_percent_of_the_mean_size": 10.7, "mean_absolute_difference_in_changes_between_members_as_percent_of_their_mean_size": 8.3}, "rev-vdW-DF2 against HSE06": {"on_each_member's_sign": {"agree": 2, "disagree": 0}, "on_each_pair's_order": {"agree": 1, "disagree": 0}, "mean_difference": 0.13, "mean_absolute_difference_as_percent_of_the_mean_size": 21.3, "mean_absolute_difference_in_changes_between_members_as_percent_of_their_mean_size": 16.7}}}]}